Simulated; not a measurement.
{"formula": "La8CoRh2Cu", "space_group": "P2/m", "property": "relaxed structure and formation energy", "method": {"name": "r²SCAN", "program": "dft", "known_error": "On alloys and other crystals with few anions or none in our tests, it missed measured formation enthalpies by 0.05 eV per atom and volumes by 1.5% on average. Its competing phases and elements may have used any of our builds. Put on one zero, their energies agreed within 0.13 meV per atom in nine of ten, but about one magnetic run in fifty ended in another state."}, "notes": ["A learned potential took the relaxation's first steps, and DFT finished it. No distortion of lower symmetry was looked for, except any that an order of spins or orbitals brings, so the crystal may be unstable against one.", "The hull is built from a list of measured and predicted phases of these elements, in the same method. Most of those were relaxed by a learned potential and then loosely by DFT, which in a few left the potential's cell as it was.", "In our tests the cohesive energies of 22 transition metals missed by 0.4 eV per atom on average, and a compound carries its elements' errors in proportion.", "The states at the Fermi level are averaged over about 0.1 eV.", "A label such as La1 counts that element's sites, in the structure's order.", "The formation energy is relative to double hcp La, ferromagnetic fcc Co (lower in r²SCAN than its usual form), fcc Rh and fcc Cu.", "Our list of phases has no other structure of this formula, so none was compared.", "r²SCAN puts the magnetic metals Cr, Fe and Co too low in energy beside many of their compounds, so one that has been made can seem unstable, most of all where that element is among its competing phases. In our tests, the formation energies of CoSb, Co₂P, Zr₂Co, HfCo₂, FeGe, FeSi and Cr₃Si lay about 0.1 to 0.2 eV per atom above measured ones, but those of Pt's alloys with Cr or Fe (CrPt₃, FePt, FePt₃ and Fe₃Pt) lay about as far below."], "caution": "Some of these results are doubtful; see the notes after them.", "values": {"formation_energy_eV_per_atom": -0.271, "energy_above_hull_meV_per_atom": 90, "cohesive_energy_eV_per_atom": 4.52, "band_gap_eV": 0.0, "states_at_fermi_level_per_eV_per_atom": 0.92, "unenhanced_sommerfeld_coefficient_mJ_per_K2_per_mol_of_atoms": 2.17, "density_g_per_cm3": 6.35, "volume_Å3_per_atom": 31.39, "magnetic_order": "ferromagnetic", "kind_of_order_is_decided_in_this_method": true, "net_moment_μB_per_formula_unit": 0.51, "dimensions_of_bonding": 3, "is_polar": false, "nearest_neighbours_Å": {"La–Co": 2.69, "La–Rh": 2.81, "La–Cu": 2.93}, "neighbours": {"La1": "2 Rh at 2.87 Å, 1 Co at 3.02 Å and 6 La at 3.66 to 3.86 Å", "La2": "2 Rh at 2.81 Å (101° apart), 1 Cu at 3.11 Å and 6 La (1 at 3.59, 1 at 3.85 and 4 at 3.92 Å)", "La3": "1 Co at 2.69 Å, 1 Cu at 2.93 Å, 1 Rh at 2.97 Å and 7 La at 3.55 to 4.03 Å", "Co": "6 La (4 at 2.69 and 2 at 3.02 Å) [octahedron, uneven bonds, angles 80 to 100°]", "Rh": "6 La (2 at 2.81, 2 at 2.87 and 2 at 2.97 Å) [octahedron, angles 79 to 100°]", "Cu": "6 La (4 at 2.93 and 2 at 3.11 Å) [octahedron, angles 74 to 106°]"}, "lowest_mixture_of_other_formulas": [{"formula": "La7Rh3", "space_group": "P6_3mc", "share_of_atoms": 0.556, "formation_energy_eV_per_atom": -0.572, "structure_is_from": "the Materials Project"}, {"formula": "La4Co", "space_group": "I4_1/amd", "share_of_atoms": 0.185, "formation_energy_eV_per_atom": -0.05, "structure_is_from": "Alexandria"}, {"formula": "LaCu", "space_group": "Pnma", "share_of_atoms": 0.167, "formation_energy_eV_per_atom": -0.162, "structure_is_from": "the Materials Project"}, {"formula": "LaCo", "space_group": "P6_3/mmc", "share_of_atoms": 0.093, "formation_energy_eV_per_atom": -0.07, "structure_is_from": "our own calculations"}], "energy_above_that_mixture_meV_per_atom": 90}, "structure": {"cell": {"a": 6.29, "b": 8.7, "c": 6.89, "beta": 92.47}, "sites": [["La", "2m", 0.3746, 0, 0.7391], ["La", "2n", 0.3889, 0.5, 0.7353], ["La", "4o", 0.1102, 0.2317, 0.2413], ["Co", "1a", 0, 0, 0], ["Rh", "2l", 0.5, 0.2508, 0.5], ["Cu", "1b", 0, 0.5, 0]], "relaxed_in": "r²SCAN", "before_relaxation": {"source": "a calculated one from the Alexandria database", "space_group": "P2/m", "cell": {"a": 6.607, "b": 8.572, "c": 6.852, "beta": 91.91}, "sites": [["La", "2m", 0.3491, 0, 0.7368], ["La", "2n", 0.3632, 0.5, 0.7327], ["La", "4o", 0.1362, 0.2312, 0.2401], ["Co", "1a", 0, 0, 0], ["Rh", "2l", 0.5, 0.2503, 0.5], ["Cu", "1b", 0, 0.5, 0]]}}, "notes_on_the_results": {"notes": ["DFT often gives a metal weak moments that the real one lacks, so this one's may not be real."]}, "run_times": {"relaxation_and_ground_state": ["The learned potential PET-OMat, first guess at the structure, which DFT may not use (12 atoms): 11 s on 4 vCPUs (Intel Xeon).", "r²SCAN single point, 2 runs (12 atoms): 51 s (90 k-points, light settings) and 64 s (36 k-points, spin-polarised) on 4 vCPUs.", "r²SCAN single point, 12 runs (12 atoms): from 17 s (90 k-points, spin-polarised, light settings) to 81 s (224 k-points, spin-polarised) on 16 vCPUs (AMD EPYC), summing to 6.4 min.", "r²SCAN relaxation (12 atoms, 96 k-points, spin-polarised, 7 steps): 2.0 min on 16 vCPUs (AMD EPYC).", "r²SCAN single point with band energies (12 atoms, 224 k-points, bands at 204 k-points, spin-polarised): 2.8 min on 16 vCPUs (Intel Xeon).", "Together these used 3.1 vCPU-hours."]}}